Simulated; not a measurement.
{"formula": "Mg2Nb2O7", "space_group": "C2/m", "property": "surface energy and band edges", "of": {"face": "(0 2 1)", "termination": "O, with O at 1.42 Å beneath it as cut"}, "method": {"name": "r²SCAN on a slab, with HSE06 for the band edges that are marked so", "program": "dft", "known_error": "In our tests on ten faces, ionisation energies were on average 0.4 eV off in HSE06 and 0.8 in r²SCAN, and up to 1.1 and 1.7 too low (MgO), and seven faces' affinities 0.3 and 0.4 eV off on average, and up to 0.9 and 1.2; the surface energy is untested."}, "notes": ["The band edges are the crystal's own, and leave out the face's states in the gap.", "The cut isn't flat, but goes round some atoms.", "The cut breaks 13.5 Mg–O (2.02 to 2.30 Å) bonds per nm², for the two new faces together.", "The slab is bare and stoichiometric. A learned potential (PET-OMat) chose its cut and starting positions, from which r²SCAN relaxed it, with its middle held. A reconstruction may have been missed.", "The remaining notes are on the crystal's structure and ground state.", "In a wide-gap oxide of Ti, V, Nb, Ta, Mo or W, the gap in r²SCAN is typically 0 to 15% below the measured edge of absorption, by our tests."], "caution": "Some of these results are doubtful; see the notes after them.", "structure": {"cell": {"a": 6.596, "b": 8.725, "c": 5.274, "beta": 102.08}, "sites": [["Mg", "4g", 0, 0.3156, 0], ["Nb", "4i", 0.2536, 0, 0.3903], ["O", "2c", 0, 0, 0.5], ["O", "4i", 0.4394, 0, 0.7283], ["O", "8j", 0.2218, 0.1759, 0.1985]], "relaxed_in": "r²SCAN", "starting_structure": "a calculated one from the Alexandria database", "slab": {"atoms": 66, "thickness_A": 20.0, "surface_cell": {"a": 6.6, "b": 7.1, "gamma": 72.0}}}, "values": {"surface_energy_J_per_m2": 0.72, "ionisation_energy_eV": 8.64, "electron_affinity_eV": 4.74, "ionisation_energy_hse06_eV": 9.44, "electron_affinity_hse06_eV": 4.45, "gap_at_face_eV": 3.36, "filled_surface_states_above_valence_top_eV": 0.54, "tensile_surface_stress_averaged_over_directions_N_per_m": -0.4, "outer_atoms_move_out_from_slab_middle_A": {"O": -0.1}}, "ground_state": {"method": "r²SCAN", "program": "dft", "energy_above_hull_meV_per_atom": 65, "magnetic_order": "none"}, "notes_on_the_results": {"notes": ["The surface energy isn't converged with thickness: a thinner slab gives 0.78 J/m².", "The surface stress isn't converged with thickness: a thinner slab gives -0.9 N/m.", "The remaining notes are on the crystal's structure and ground state.", "Another structure of this formula, one built by analogy with a form of Mg₂V₂O₇, in space group P-1, lies 20 meV per atom below the crystal."]}, "run_times": {"this_property": ["The learned potential PET-OMat, first guess at the structure, which DFT may not use (11 atoms): 11 s on 4 vCPUs (AMD EPYC).", "The learned potential PET-OMat, screening and relaxations of candidate slabs, 3 runs (at most 128 atoms): from 92 s (1 face) to 11 min (14 faces) on 16 vCPUs (AMD EPYC), summing to 15 min.", "r²SCAN relaxation in a fixed cell, 3 runs (cell with vacuum): from 15 s (22 atoms, 12 k-points, 5 steps) to 89 s (44 atoms, 9 k-points, 7 steps) on 4 vCPUs, summing to 2.1 min.", "r²SCAN single point, 6 runs: from 7 s (11 atoms, 80 k-points) to 59 s (33 atoms, 16 k-points, cell with vacuum) on 4 vCPUs (Intel Xeon), summing to 2.2 min.", "r²SCAN relaxation in a fixed cell, 3 runs (cell with vacuum): from 15 s (33 atoms, 12 k-points, 5 steps) to 34 s (66 atoms, 9 k-points, 8 steps) on 16 vCPUs (AMD EPYC), summing to 68 s.", "r²SCAN single point, 3 runs (cell with vacuum): from 10 s (33 atoms, 16 k-points) to 30 s (66 atoms, 12 k-points) on 16 vCPUs (AMD EPYC), summing to 59 s.", "r²SCAN single point, 3 runs (cell with vacuum): from 13 s (22 atoms, 9 k-points) to 28 s (44 atoms, 4 k-points) on 4 vCPUs (AMD EPYC), summing to 57 s.", "r²SCAN single point with band energies, 3 runs (cell with vacuum): from 24 s (33 atoms, 16 k-points, bands at 38 k-points) to 49 s (66 atoms, 12 k-points, bands at 20 k-points) on 16 vCPUs (AMD EPYC), summing to 1.8 min.", "r²SCAN single point with band energies, 2 runs (11 atoms, bands at 1 k-point): 5 s (36 k-points) and 7 s (48 k-points) on 4 vCPUs (AMD EPYC).", "HSE06 single point with band energies (11 atoms, 36 k-points, bands at 2 k-points): 7 s on 16 vCPUs (AMD EPYC).", "HSE06 single point, 3 runs (cell with vacuum): from 23 s (33 atoms, 6 k-points) to 54 s (44 atoms, 4 k-points) on 16 vCPUs (AMD EPYC), summing to 1.7 min.", "Together these used 5.8 vCPU-hours.", "These runs were for 3 cuts of its faces together."]}}